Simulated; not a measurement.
{"formula": "Sr2Au3Ga4Sn", "space_group": "P-4m2", "property": "relaxed structure and formation energy", "method": {"name": "r²SCAN", "program": "our DFT code", "known_error": "On alloys and other crystals with few anions or none in our tests, it missed measured formation enthalpies by 0.05 eV per atom and volumes by 1.5% on average."}, "notes": ["A learned potential took the relaxation's first steps, and DFT finished it. No distortion of lower symmetry was looked for, except any that an order of spins or orbitals brings, so the crystal may be unstable against one.", "The values with spin–orbit coupling rest on a further run, with no atom moved. All the others leave it out. In our tests on six compounds, our DFT code and VASP differed by 0.01 eV per atom on average in the coupling's effect on the formation energy.", "The hull is built from a list of measured and predicted phases of these elements, in the same method. Most of those were relaxed by a learned potential and then loosely by DFT, which in a few left the potential's cell as it was.", "In our tests the cohesive energies of 22 transition metals missed by 0.4 eV per atom on average, and a compound carries its elements' errors in proportion.", "The states at the Fermi level are averaged over about 0.1 eV.", "A label such as Au1 counts that element's sites, in the structure's order.", "Our list of phases has no other structure of this formula, so none was compared.", "r²SCAN puts grey tin, the reference for Sn, about 0.1 eV per atom too far below white tin, the metal (against the real difference in Mehl et al., arXiv:2010.07168). So a metal's formation energy can be about 0.1 eV too high for each Sn atom, as our fit to measured intermetallics also finds, with a wide scatter. That changes its energy above the hull only where elemental Sn is a competing phase."], "values": {"formation_energy_eV_per_atom": -0.595, "energy_above_hull_meV_per_atom": 9, "cohesive_energy_eV_per_atom": 3.44, "band_gap_eV": 0.0, "states_at_fermi_level_per_eV_per_atom": 0.37, "unenhanced_sommerfeld_coefficient_mJ_per_K2_per_mol_of_atoms": 0.86, "density_g_per_cm3": 8.77, "volume_Å3_per_atom": 22.02, "magnetic_order": "none", "formation_energy_with_spin_orbit_eV_per_atom": -0.609, "band_gap_with_spin_orbit_eV": 0.0, "states_at_fermi_level_with_spin_orbit_per_eV_per_atom": 0.36, "dimensions_of_bonding": 3, "is_polar": false, "nearest_neighbours_Å": {"Au–Ga": 2.54, "Ga–Sn": 2.76, "Sr–Ga": 3.39}, "neighbours": {"Sr": "8 Ga (4 at 3.39 and 4 at 3.49 Å), 6 Au (4 at 3.41 and 2 at 3.62 Å) and 2 Sn at 3.62 Å", "Au1": "4 Ga at 2.76 Å, 4 Sn at 3.15 Å and 4 Sr at 3.62 Å [distorted cuboctahedron]", "Au2": "5 Ga (1 at 2.54 and 4 at 2.62 Å) and 4 Sr at 3.41 Å", "Ga1 and Ga2": "4 Au at 2.62 Å, 4 Ga at 3.15 Å and 4 Sr at 3.49 Å [distorted cuboctahedron]", "Ga3": "3 Au (1 at 2.54 and 2 at 2.76 Å), 2 Sn at 2.76 Å and 4 Sr at 3.39 Å", "Sn": "4 Ga at 2.76 Å, 4 Au at 3.15 Å and 4 Sr at 3.62 Å [distorted cuboctahedron]"}, "lowest_mixture_of_other_formulas": [{"formula": "SrAuGa3", "space_group": "Cmcm", "share_of_atoms": 0.5, "formation_energy_eV_per_atom": -0.593, "structure_is_by_analogy": true}, {"formula": "SrAu2GaSn", "space_group": "P4/nmm", "share_of_atoms": 0.5, "formation_energy_eV_per_atom": -0.614, "structure_is_from": "OQMD"}], "energy_above_that_mixture_meV_per_atom": 9}, "structure": {"cell": {"a": 4.46, "c": 11.071}, "sites": [["Sr", "2g", 0, 0.5, 0.258], ["Au", "1a", 0, 0, 0], ["Au", "2g", 0, 0.5, 0.6241], ["Ga", "1c", 0.5, 0.5, 0.5], ["Ga", "1d", 0, 0, 0.5], ["Ga", "2g", 0, 0.5, 0.8536], ["Sn", "1b", 0.5, 0.5, 0]], "relaxed_in": "r²SCAN", "before_relaxation": {"source": "a calculated one from the Alexandria database", "space_group": "P-4m2", "cell": {"a": 4.466, "c": 11.425}, "sites": [["Sr", "2g", 0, 0.5, 0.2573], ["Au", "1a", 0, 0, 0], ["Au", "2g", 0, 0.5, 0.6272], ["Ga", "1c", 0.5, 0.5, 0.5], ["Ga", "1d", 0, 0, 0.5], ["Ga", "2g", 0, 0.5, 0.8524], ["Sn", "1b", 0.5, 0.5, 0]]}}, "notes_on_the_results": {"notes": ["The formation energy is relative to fcc Sr (ferromagnetic in r²SCAN, unlike the real metal; the moments lower it by about 8 meV per atom), fcc Au, α-Ga and grey Sn.", "No lower state came from starting with parallel spins."]}, "run_times": {"relaxation_and_ground_state": ["The learned potential PET-MAD, first guess at the structure, which DFT may not use (10 atoms): 15 s on 4 vCPUs (AMD EPYC).", "Our DFT code, r²SCAN single point, 5 runs (10 atoms): from 10 s (144 k-points, light settings) to 57 s (144 k-points, spin-polarised, light settings) on 4 vCPUs, summing to 2.8 min.", "Our DFT code, r²SCAN relaxation, 2 runs (10 atoms): 17 s (196 k-points, 4 steps) and 74 s (384 k-points, 6 steps) on 16 vCPUs.", "Our DFT code, r²SCAN single point with band energies (10 atoms, 196 k-points, bands at 121 k-points): 26 s on 16 vCPUs (Intel Xeon).", "Our DFT code, r²SCAN single point with density of states (10 atoms, 147 k-points, 1,176-point k-mesh for the density of states): 17 s on 16 vCPUs (Intel Xeon).", "Our DFT code, r²SCAN+SOC single point with density of states (10 atoms, 147 k-points, 1,176-point k-mesh for the density of states): 2.7 min on 16 vCPUs (Intel Xeon).", "Together these used 92 vCPU-minutes."]}}